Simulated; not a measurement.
{"formula": "Zr2AgAl3", "space_group": "R-3m", "property": "magnetic ground state among collinear orders", "method": {"name": "r²SCAN", "program": "dft", "known_error": "On metals with no moment on V to Ni or in an f shell in our tests, it told rightly whether a magnet has a net moment or is an antiferromagnet in 4 of 7, gave moments to 7 of 18 that have no magnetic order, and made weak magnets' moments several times too large. Its competing phases and elements may have used any of our builds. Put on one zero, their energies agreed within 0.13 meV per atom in nine of ten, but about one magnetic run in fifty ended in another state."}, "notes": ["The moments are spins alone, and a site's is that within a sphere whose radius is about 0.4 of its atom's shortest bond.", "r²SCAN can give a metal moments that are too large, or that the real one lacks, and can choose the wrong order."], "caution": "Some of these results are doubtful; see the notes after them.", "values": {"magnetic_order": "ferromagnetic", "kind_of_order_is_decided_in_this_method": true, "net_moment_μB_per_formula_unit": 1.52, "magnetisation_T": 0.17, "site_moments_μB": {"Zr": 0.5}, "spin_polarisation_at_fermi_level_percent": -25, "list_of_orders": [{"order": "parallel spins", "energy_meV_per_magnetic_atom": 0}, {"order": "spins opposed in 1/3 of the Zr–Zr pairs at 3.31 Å and 2/3 at 6.24 Å (0.4 μB on Zr)", "energy_meV_per_magnetic_atom": 9.5}, {"order": "spins opposed in 1/3 of the Zr–Zr pairs at 3.31 Å and 1/3 at 6.24 Å (0.4 μB on Zr)", "energy_meV_per_magnetic_atom": 11.9}, {"order": "spins opposed in 2/3 of the Zr–Zr pairs at 3.31 Å and 2/3 at 6.24 Å (0.3 μB on Zr)", "energy_meV_per_magnetic_atom": 20}]}, "structure": {"cell": {"a": 5.387, "c": 12.812}, "sites": [["Zr", "6c", 0, 0, 0.378], ["Ag", "3a", 0, 0, 0], ["Al", "9d", 0.5, 0, 0.5]], "relaxed_in": "r²SCAN", "starting_structure": "a calculated one, made by putting other elements into a structure from the Materials Project or the Crystallography Open Database and relaxing it with the learned potential PET-OMat"}, "ground_state": {"method": "r²SCAN", "program": "dft", "energy_above_hull_meV_per_atom": 7}, "notes_on_the_results": {"notes": ["By their coarse meshes of k-points, the list's energies can be several meV off.", "The polarisation is averaged over about 0.1 eV, and is negative since it favours the minority spin.", "The crystal lies 7 meV per atom above another structure of this formula, one from our own calculations in space group P6_3/mmc.", "This is the lowest state found from 11 collinear starts. The list's distances and energies, per Zr, are from rougher runs with fewer k-points, on the structure relaxed from parallel spins. With the two compared states relaxed and with the full k-points, the best other state lies 7.7 meV per Zr higher. The list leaves out the state without moments, which lies at +27."]}}